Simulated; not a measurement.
{"formula": "LiCoO2", "space_group": "R-3m", "property": "the elastic constants, and the bulk, shear and Young's moduli, in a hybrid", "method": {"name": "small strains in a hybrid, starting from the crystal as relaxed in r²SCANh", "program": "dft", "run_in": "r²SCANh", "as_run": ["The DFT code strained the relaxed crystal in r²SCANh. Its stresses are corrected for a coarse k-mesh by runs of r²SCAN."], "by_quantity": ["bulk modulus: r²SCANh, Hill's mean"], "in_general": "The crystal is strained slightly along each independent direction, in the hybrid that relaxed it and its own magnetic order. Each cell's atoms are relaxed on a coarse k-mesh, and r²SCAN's change of stress on a fine one corrects for that, except in a magnetic or correlated insulator, or where a strain nearly closes r²SCAN's gap. The moduli are Hill's means at 0 K. The DFT code relaxes the crystal and each strained cell's atoms, and gives the stresses. Our own scripts combine them and fit the constants."}, "notes": ["The DFT code strained the relaxed crystal in r²SCANh. Its stresses are corrected for a coarse k-mesh by runs of r²SCAN."], "values": {"bulk_modulus_in_GPa": 170, "shear_modulus_in_GPa": 108, "Young's_modulus_in_GPa": 268}, "structure": {"cell": {"a": 2.796, "c": 13.951}, "sites": [["Li", "3a", 0, 0, 0], ["Co", "3b", 0, 0, 0.5], ["O", "6c", 0, 0, 0.2395]], "relaxed_in": "r²SCANh", "starting_structure": "a measured one from the Crystallography Open Database"}, "notes_on_the_results": {"notes": ["Elastic constants in GPa (atoms relaxed under strains of about 1%, x along a and y in the plane of a and b): C₁₁ = 423, C₁₂ = 110, C₁₃ = 67.2, C₃₃ = 253, C₄₄ = 70.5, C₁₄ = −4.5.", "A polycrystal, by Hill's mean: bulk modulus 170 GPa, shear modulus 108 GPa, Young's modulus 268 GPa, Poisson's ratio 0.24.", "Held at the hybrid's lattice and not its own, and with its atoms relaxed, r²SCAN gives a bulk modulus of 171 GPa and a shear modulus of 104 GPa."]}, "run_times": {"this_calculation": ["r²SCAN relaxation in a fixed cell for the elastic constants, 5 runs (4 atoms, 784 k-points): from 9 s (3 steps) to 21 s (4 steps) on 4 vCPUs, summing to 68 s.", "r²SCANh relaxation in a fixed cell for the elastic constants, 4 runs (4 atoms, 196 k-points): from 13 s (1 step) to 35 s (3 steps) on 16 vCPUs, summing to 94 s.", "r²SCAN single point for the elastic constants, 8 runs (4 atoms): from 1 s (196 k-points) to 6 s (784 k-points) on 4 vCPUs, summing to 24 s.", "Together these used 31 vCPU-minutes."]}}